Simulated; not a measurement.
{"formula": "Ba2CaUO6", "space_group": "C2/m", "property": "point defect", "of": {"defect": "La on Ca's site"}, "method": {"name": "r²SCAN supercell at one k-point, searched from several starting structures in PBEsol, corrected for its size, and set against HSE06's band edges", "program": "VASP 6.6.1, with our DFT code for the band edges and the permittivity, and pydefect 0.10.1 for the correction"}, "notes": ["Charges from +1 to −1 were calculated, in a supercell of 60 atoms whose images lie 10.6 Å apart. There, at one mean-value k-point, away from Γ, VASP relaxed twelve defect structures with PBEsol, and then, with r²SCAN, the best at each charge that the defect held. A relaxation stops, often at its first step in the second functional, once it is predicted to gain under 4 meV more in the first or 8 meV in the second, and that gain is counted. One that runs out of steps may have up to 50 meV left. The size correction (after Kumagai and Oba) uses a static permittivity of 14.0 to 19.5 by axis.", "Each charge's spin was chosen at a k-point that splits degenerate levels, and in PBEsol unless another came close there, so a higher one may be the true one. Only the nearest neighbours are listed, so longer bonds may be left out. HSE06 often makes so wide a gap too narrow, by a few tenths of an eV or, in the widest, by over 2 eV, so levels may lie further from one edge or both than is given, and one just inside the true gap may be missed. The edges' error also passes into the formation energies of charged states, and of those with a shallow or localised carrier.", "The remaining notes are on the crystal's structure and ground state.", "Where empty 5f levels set the gap, that in r²SCAN can be far narrower than a hybrid functional's, and we haven't tested it against measurement.", "With spin–orbit coupling a gap in r²SCAN is usually too narrow, so it needn't be nearer the real one than the gap without."], "caution": "Some of these results are doubtful; see the notes after them.", "structure": {"cell": {"a": 10.617, "b": 6.117, "c": 6.193, "beta": 125.52}, "sites": [["Ba", "4i", 0.2502, 0, 0.7431], ["Ca", "2a", 0, 0, 0], ["U", "2d", 0, 0.5, 0.5], ["O", "4i", 0.2652, 0, 0.1902], ["O", "8j", 0.0413, 0.2621, 0.3063]], "relaxed_in": "r²SCAN", "starting_structure": "a calculated one from the Alexandria database"}, "values": {"host_band_gap_eV": 4.11, "stable_charges": [1, 0], "further_charges_may_be_stable": true, "transition_levels": [{"charges": "+1/0", "above_valence_band_eV": 3.06, "below_conduction_band_eV": 1.05}], "formation_energy_with_fermi_level_at_valence_band_top_eV": {"+1": -2.7, "0": 0.36}, "formation_energy_with_fermi_level_in_mid_gap_eV": -0.65, "growth_for_these_energies": {"favours_the_defect": "most", "chemical_potentials_from_elements_at_0_K_eV": {"La": -5.29, "Ca": -4.28}, "in_equilibrium_with": ["solid Ba₂LaUO₆ (structure by analogy)"]}, "unpaired_electrons": {"+1": 0, "0": 1}, "capture_of_a_carrier": {"charge_before": 0, "captures": "hole", "zero_phonon_line_eV": 3.06, "relaxation_energy_eV": 0.31, "mean_phonon_energy_meV": null, "huang_rhys_factor": null, "classical_barrier_to_nonradiative_capture_eV": null, "emission_peak_if_radiative_eV": 2.76, "emission_width_at_300_K_eV": 0.3}}, "ground_state": {"method": "r²SCAN", "program": "our DFT code", "energy_above_hull_meV_per_atom": 0, "magnetic_order": "none"}, "notes_on_the_results": {"notes": ["Aligned by the mean electrostatic potential, HSE06's valence-band top lies 0.77 eV below r²SCAN's, and its conduction-band bottom 0.90 eV above r²SCAN's, whose gap is 2.44 eV with the supercell's settings. These values leave out spin–orbit coupling, which narrows the ground state's gap by 0.29 eV. Unless it is said below, a deep level stays put while those edges move, so its depth changes by that edge's shift.", "At a charge of +1, it has 6 O at 2.35 Å, where Ca had 6 O at 2.33 Å. At a charge of 0, with one unpaired electron and 65% of the atoms' spin on three U, it has 6 O at 2.35 Å, where Ca had 6 O at 2.33 Å. At a charge of −1, with two unpaired electrons and 85% of the atoms' spin on six U, it has 6 O at 2.34 Å, where Ca had 6 O at 2.33 Å.", "At a charge of 0 the defect can capture a hole from the valence-band top, which frees 3.06 eV. The atoms then move, by 0.7 amu^½ Å in mass-weighted distance, and give 0.31 eV to phonons, so the emission peaks at 2.76 eV. Of that relaxation, 0.26 eV is the correction for the cell's size, mostly for the ions' polarisation beyond it. The motion and its forces are only those within the cell. They relax too little within the cell for the phonons' energy to be told from noise, but by a classical estimate the band is 0.30 eV wide at half its height at 300 K. As it came, that energy is 82 meV, for a Huang–Rhys factor of 3.7, which is only for information. The two states' parabolas cross 6.2 eV up, which is the classical barrier to capture without light. Any error in HSE06's gap passes into these energies. With so little relaxation the barrier can't be told from noise either. The hole is taken from its band's edge, though by this method it first traps itself in this crystal, by 0.39 eV, which would lower the zero-phonon line by as much. In our tests in GaN, this method's emission peaks were 0.15 to 0.9 eV too low.", "Where La has a partly filled d or f shell, its levels are less sure, since r²SCAN misplaces such a shell. Much of the conduction-band bottom lies on U, whose 5f levels r²SCAN misplaces, so the defect's levels are less sure than usual.", "At a charge of −1, but for the move of the conduction-band bottom to HSE06's, electrons are bound hardly more deeply than in the perfect crystal, if at all, and may lie on the host. So that charge isn't counted. Whether a charge more negative than 0 is stable isn't known, since that turns on an energy that this method can't give.", "These numbers aren't settled, and are only for information. With the Fermi level at the valence-band top, the formation energy came out at 3.46 eV at a charge of −1. Counted from the valence-band top, the runs put the level (0/−1) at 3.10 eV.", "O₂ is taken as no richer than at 1000 K and 1 bar, and all else is at 0 K. With the Fermi level less than 2.70 eV above the valence-band top its energy is below zero, so it would form until it had pushed the Fermi level back.", "Another form of this crystal is 1 meV per atom lower, so this one may be unstable to a distortion that this supercell can't hold."], "on_the_method": {"known_error": "Twenty donors' levels were 0.15 eV from measured ones on average, but the seven deeper than 0.1 eV were 0.4 off and the worst 1.4; formation energies were 0.5 eV off for Schottky and Frenkel pairs, nearly all in halides, and a like calculation of neutral oxygen vacancies was 0.8 eV off."}}, "run_times": {"this_property": ["Our DFT code, r²SCAN single point (10 atoms, 60 k-points): 7 s on 4 vCPUs (Intel Xeon).", "Our DFT code, HSE06 single point with band energies (10 atoms, 60 k-points, bands at 7 k-points): 62 s on 16 vCPUs (Intel Xeon).", "Our DFT code, r²SCAN single point with band energies (10 atoms, 5×5×5 k-mesh, bands at 4 k-points): 13 s on 4 vCPUs (Intel Xeon).", "Our DFT code, r²SCAN DFPT Γ-point phonons, permittivity and Born charges with their ground state (10 atoms, 108 k-points, 288-point k-mesh for the field's response in a reduced basis, 768-point k-mesh for the sum of the electric susceptibility): 11 min on 16 vCPUs (Intel Xeon).", "pydefect, finite-size charge corrections, 14 runs: 1 to 3 s each on 4 vCPUs (AMD EPYC), summing to 33 s.", "Its runs, timed or not, include those on the perfect crystal, and any on an element, but not those behind its hull of competing phases."]}}